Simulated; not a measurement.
{"formula": "Zn2InPN4", "space_group": "Pmn2_1", "property": "core-level binding energy in X-ray photoemission", "of": {"line": "In 3d5/2"}, "method": {"name": "HSE06 without the valence electrons' spin–orbit coupling, with a core electron taken out of one atom in a supercell of 64 atoms, and the valence electrons relaxed (ΔSCF)", "program": "dft", "known_error": "In our tests without moments, this calculation in HSE06 put 15 measured lines of elements past Ti too low by 0.4 to 2.8 eV, so only differences between one element's crystals should be set against measurements."}, "notes": ["The hole leaves the supercell charged. The DFT code adds 0.42 eV for its periodic images, with the electrons' permittivity of 5.2 to 5.5 that it gives in r²SCAN.", "Counted from the valence band's top, an energy tells as much of that top as of the atom's charge, and a spectrum that is counted from the Fermi level would lie higher.", "The energies are the calculation's own, with no measured line to set their scale. In the supercell, the DFT code's search for a lower state of the electrons was off. Satellites, vibrations and surfaces are left out.", "The remaining notes are on the crystal's structure and ground state.", "The gap in r²SCAN is typically 20 to 30% too narrow, by our tests."], "values": {"binding_energy_from_the_valence_band_top_eV": 440.62, "counted_from": "the valence band's top"}, "structure": {"cell": {"a": 6.389, "b": 5.513, "c": 5.226}, "sites": [["Zn", "4b", 0.2477, 0.1694, 0], ["In", "2a", 0, 0.3476, 0.4986], ["P", "2a", 0, 0.6806, 0.0015], ["N", "2a", 0, 0.3912, 0.9101], ["N", "2a", 0, 0.6958, 0.3169], ["N", "4b", 0.2095, 0.8222, 0.8866]], "relaxed_in": "r²SCAN", "starting_structure": "a calculated one from the Alexandria database"}, "ground_state": {"method": "r²SCAN", "program": "dft", "energy_above_hull_meV_per_atom": 0, "magnetic_order": "none"}, "notes_on_the_results": {"notes": ["The same calculation in plain r²SCAN gives 443.59 eV. Part of that difference is the core's own, and alike in all of the element's crystals."]}, "run_times": {"this_property": ["HSE06 single point (16 atoms, 64 k-points): 31 s on 16 vCPUs (AMD EPYC).", "r²SCAN DFPT permittivity and Born charges with their ground state (16 atoms, 96 k-points, further k-points of its own for the field's response): 20 s on 16 vCPUs (AMD EPYC).", "pydefect, image-charge correction: 2 s on 4 vCPUs (Intel Xeon).", "HSE06 ΔSCF core-level binding energy from a ground state and a spin-polarised core-hole run (64 atoms, 16 k-points): 16 min on 32 vCPUs (AMD EPYC).", "r²SCAN single point (16 atoms, 64 k-points): 10 s on 4 vCPUs (AMD EPYC).", "r²SCAN ΔSCF core-level binding energy from a ground state and a spin-polarised core-hole run (64 atoms, 16 k-points): 90 s on 16 vCPUs (AMD EPYC).", "Together these used 9.0 vCPU-hours."]}}